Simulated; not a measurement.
{"formula": "AgOCN", "space_group": "P2_1/m", "property": "lattice thermal conductivity", "of": {"temperature_K": 300}, "method": {"name": "the phonons' Boltzmann equation with three-phonon, four-phonon and isotope scattering, and wave-like tunnelling between branches, on forces from r²SCAN+rVV10", "program": "The DFT code, phono3py 4.13 and FourPhonon 1.3, with our own scripts for the force constants", "known_error": "In our tests near 300 K, some in PBEsol, crystals that were too anharmonic for this method or had imaginary modes came out at 0.3 to 4 times the measured value."}, "notes": ["Wavevectors q are in the reciprocal axes of the conventional cell.", "The remaining notes are on the crystal's structure and ground state.", "r²SCAN+rVV10 puts Cu's and Ag's filled d levels too high, so such a compound's gap is typically 0.6 to 1.1 eV too narrow, and can close."], "caution": "Some of these results are doubtful; see the notes after them.", "structure": {"cell": {"a": 3.275, "b": 6.113, "c": 5.605, "beta": 86.41}, "sites": [["Ag", "2a", 0, 0, 0], ["C", "2e", 0.3186, 0.25, 0.4239], ["O", "2e", 0.4402, 0.25, 0.6191], ["N", "2e", 0.2045, 0.25, 0.2248]], "relaxed_in": "r²SCAN+rVV10", "starting_structure": "a measured one from the Crystallography Open Database"}, "values": {"conductivity_W_per_m_K": null}, "ground_state": {"method": "r²SCAN+rVV10", "program": "dft", "energy_above_hull_meV_per_atom": 241, "magnetic_order": "none"}, "notes_on_the_results": {"notes": ["The conductivity isn't settled, since the calculation gives its phonons a mean width of 33.4% of their frequencies, counting none as over 100%, which is too wide for the method, whose limit is 8%. That width may be the method's error, since the crystal has stiff bonds, with phonons up to 2335 cm⁻¹, and where such bonds swing, as in a molecular ion, this method can overstate four-phonon scattering. Without four-phonon scattering, whose calculated rates are unsure once they are so high, the mean width would be 6.2%. The fitted force constants give no imaginary phonon.", "Much of the heat would pass by tunnelling between modes, which this method overestimates in a crystal of weakly bound layers, chains or molecules. The solution itself came to 1.00 W/(m K), as a mean over directions. That and the figures below may be far off, and count as no values. In our tests, crystals that were too anharmonic mostly came out at 0.4 to 0.9 times their measured conductivities, but CuI at 4 times. The force constants were fitted to the forces in 178 randomly displaced supercells, with Born charges found by perturbation theory with r²SCAN.", "By direction, the solution came to 0.60 W/(m K) along a, 0.77 along b and 1.72 along c, and its principal values are 0.32, 0.77 and 1.92. The lowest lies 21° from the normal to b and c. The lowest isn't settled, since much of it is tunnelling between modes, which this method overestimates across weakly bound layers or chains. The middle principal value, 0.77, may be too high, since 25% of it is tunnelling between modes, which this method overestimates across weakly bound chains or molecules.", "The heat capacity is 2.13 MJ/(m³ K). In displacements as large as classical thermal motion's, the cubic forces are 18% of the harmonic ones. The strongest bonds set that figure, which says little of a loosely held atom. Over all the modes, most of which carry little heat, the phonons' widths are on average 33.4% of their frequencies, and would be 6.2% without four-phonon scattering. Four-phonon collisions make 53% of the scattering of those that carry the heat.", "Half of the heat is carried by phonons below 38 cm⁻¹, and nine tenths below 262, in a spectrum that reaches 2335 and whose widest gap runs from 1339 to 2198. Half is carried by free paths of over 1.5 nm, in modes that hold 3.5% of the heat capacity. Half is carried by phonons that are faster than 1.5 km/s, and half by those that live longer than 1.3 ps. These medians follow whichever modes still carry the heat, so more scattering can raise them.", "By frequency, in steps of 50 cm⁻¹ from zero, the shares of the heat are 61, 22, 2, 2, 2, 6 and 3%, with 3% above 350. By branch, counted from the lowest at each wavevector, the first 6 carry 22, 17, 15, 10, 8 and 7%, and the other 18 together 20%.", "These are the 8 modes with the largest shares of the heat on this mesh of 1,377 wavevectors, each with its number of equivalent wavevectors, its frequency, speed and lifetime, and their joint share: branch 2 at q = (0, 1/9, 0), ×2, 11 cm⁻¹, 1.8 km/s, 33 ps, 2.9%; branch 1 at q = (1/17, 1/9, 0), ×4, 11 cm⁻¹, 2.0 km/s, 11 ps, 1.8%; branch 3 at q = (0, 0, 1/9), ×2, 20 cm⁻¹, 2.9 km/s, 6.4 ps, 1.6%; branch 1 at q = (1/17, 0, 0), ×2, 5 cm⁻¹, 1.4 km/s, 26 ps, 1.4%; branch 2 at q = (1/17, 0, 0), ×2, 7 cm⁻¹, 1.7 km/s, 19 ps, 1.4%; branch 3 at q = (0, 1/9, 0), ×2, 19 cm⁻¹, 3.0 km/s, 5.7 ps, 1.4%; branch 2 at q = (0, 1/9, 1/9), ×4, 13 cm⁻¹, 1.6 km/s, 11 ps, 1.2%; branch 1 at q = (0, 0, 1/9), ×2, 8 cm⁻¹, 1.2 km/s, 23 ps, 1.0%. The modes nearest Γ also stand for the longer waves that the mesh misses, so their shares, and those of the lowest frequencies, depend on the mesh. The four-phonon rates are sampled at random, so the lifetime and share of a mode that is scattered mostly that way can be far off.", "It would be 69% higher without four-phonon scattering, the same with one isotope of each element, and the same by relaxation times, which treat every collision as resisting the flow. Tunnelling between modes gives 63% of it, or 0.63 W/(m K), which is left out of the shares of the heat above. Our own correction for the longest sound waves, which phono3py's mesh samples poorly, gives 3% of the conductivity. In grains of 100 nm, whose walls scatter every phonon, it is 0.98 W/(m K), or 98% as much. Of the heat in those grains, tunnelling aside, half is carried below 41 cm⁻¹ and nine tenths below 266, and the lowest three branches carry 52%. Tunnelling isn't calculated again for the mean values without four-phonon scattering, with one isotope of each element and in grains, but is held at 0.63 W/(m K).", "By the fitted force constants, the lowest optical mode at Γ is 27 cm⁻¹, moving the atoms mostly along a, with 99% of its kinetic energy on Ag; and the lowest mode of the waves that double the cell, at q = (0, 1/2, 0), is 19 cm⁻¹, with 84% of its kinetic energy on Ag. Under 40 cm⁻¹ the fit can be off by tens of cm⁻¹, and can hide a weak instability.", "At 300 K its phonons are strongly damped. Heat then also shifts their frequencies, which is left out, and can change the value by a third or more. The widths and the four-phonon share may be too high, and the conductivity too low, since the crystal has stiff bonds, with phonons up to 2335 cm⁻¹, and where such bonds swing, as in a molecular ion, this method can overstate four-phonon scattering.", "Its harmonic spectrum, by frozen waves, leaves it unsettled whether any mode is imaginary.", "The remaining notes are on the crystal's structure and ground state.", "Its volume ends 6% smaller than in the measured structure from which it began. The calculation leaves out thermal and zero-point expansion.", "Learned potentials relaxed some other structures of this formula and put them higher, and DFT didn't calculate them, so one may still be lower."]}, "run_times": {"this_property": ["Drawing of randomly displaced supercells: 2 s on 4 vCPUs (AMD EPYC).", "r²SCAN+rVV10 single point, 164 runs: from 8 s (24 atoms, 2×2×2 k-mesh) to 24 s (40 atoms, 8 k-points) on 4 vCPUs (AMD EPYC), summing to 40 min.", "r²SCAN+rVV10 single point, 18 runs: from 6 s to 12 s (both of those: 40 atoms, 12 k-points) on 16 vCPUs (AMD EPYC), summing to 2.9 min.", "r²SCAN DFPT permittivity and Born charges with their ground state (8 atoms, 84 k-points, further k-points of its own for the field's response): 10 s on 16 vCPUs (AMD EPYC).", "phono3py and FourPhonon, phonon Boltzmann transport with three-phonon scattering and randomly sampled four-phonon processes, after a fit of force constants to given forces (8 atoms, 1,377 three-phonon q-points): 5.3 min on 16 vCPUs (Intel Xeon).", "Together these used 4.9 vCPU-hours."]}}